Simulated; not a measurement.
{"formula": "Sr2TaN3", "space_group": "Cmc2_1", "property": "point defect", "of": {"defect": "S on N's site", "site": ["N", "8b", 0.1366, 0.198, 0.5318]}, "method": {"name": "r²SCAN supercell at one k-point, searched from several starting structures in PBEsol, relaxed in VASP, given its energies by single points in our DFT code, corrected for its size, and set against HSE06's band edges", "program": "VASP 6.6.1 for the supercells' structures, with our DFT code for their energies, our DFT code for the band edges and the permittivity, and pydefect 0.10.1 for the correction", "known_error": "Twenty donors' levels were 0.15 eV from measured ones on average, but the seven deeper than 0.1 eV were 0.4 off and the worst 1.4; formation energies were 0.5 eV off for Schottky and Frenkel pairs, nearly all in halides, and a like calculation of neutral oxygen vacancies was 0.8 eV off. All those tests but the oxygen vacancies' had VASP's energies for the supercells, and not our DFT code's. The cells weren't relaxed again in our DFT code, which would usually change the energies only slightly."}, "notes": ["Charges from +1 to −1 were calculated, in a supercell of 72 atoms whose images lie 11.2 Å apart. There, at one mean-value k-point, away from Γ, VASP relaxed eleven defect structures with PBEsol, and then, with r²SCAN, the best at each charge that the defect held. A relaxation stops, often at its first step in the second functional, once it is predicted to gain under 4 meV more in the first or 8 meV in the second, and that gain is counted. One that runs out of steps may have up to 50 meV left. The size correction (after Kumagai and Oba) uses a static permittivity of 9.3 to 12.9 by axis. Of two sites it is on the one that is lowest at a charge of +1, by 1.72 eV in PBEsol. Its other charges were started only there, and on another site its levels may differ.", "The remaining notes are on the crystal's structure and ground state.", "The gap in r²SCAN is typically 20 to 30% too narrow, by our tests."], "caution": "Some of these results are doubtful; see the notes after them.", "structure": {"cell": {"a": 11.783, "b": 6.869, "c": 5.579}, "sites": [["Sr", "8b", 0.1612, 0.1703, 0], ["Ta", "4a", 0, 0.345, 0.4732], ["N", "4a", 0, 0.3933, 0.1271], ["N", "8b", 0.1366, 0.198, 0.5318]], "relaxed_in": "r²SCAN", "starting_structure": "a guess, made by putting other elements into another crystal's structure, and relaxing or resizing it with learned potentials"}, "values": {"host_band_gap_eV": 3.29, "stable_charges": [1, 0], "further_charges_may_be_stable": true, "transition_levels": [{"charges": "+1/0", "above_valence_band_eV": null, "below_conduction_band_eV": null}], "formation_energy_with_fermi_level_at_valence_band_top_eV": {"+1": -0.26, "0": null, "-1": 5.72}, "formation_energy_with_fermi_level_in_mid_gap_eV": 1.39, "growth_for_these_energies": {"favours_the_defect": "most", "chemical_potentials_from_elements_at_0_K_eV": {"S": -3.25, "N": -1.03}, "in_equilibrium_with": ["solid TaN from the Materials Project", "solid SrS from the Materials Project"]}, "unpaired_electrons": {"+1": 0, "0": 1}}, "ground_state": {"method": "r²SCAN", "program": "our DFT code", "energy_above_hull_meV_per_atom": 0, "magnetic_order": "none"}, "notes_on_the_results": {"notes": ["Aligned by the mean electrostatic potential, HSE06's valence-band top lies 0.49 eV below r²SCAN's, and its conduction-band bottom 0.10 eV above r²SCAN's, whose gap is 2.69 eV with the supercell's settings. These values leave out spin–orbit coupling, which hardly changes the ground state's gap. Unless it is said below, a deep level stays put while those edges move, so its depth changes by that edge's shift.", "The formation energies and levels are from single points in our DFT code with r²SCAN, at the same k-point, on the structures that VASP relaxed: the perfect cell's and the defect's at charges of +1, 0 and −1, and also as the trapped electron distorts it. The elements' energies are our DFT code's too, as the chemical potentials are. The structures, the spins, the orbitals that decide which states count and the relaxation that follows a capture are VASP's. So are r²SCAN's own gap and band edges above.", "It isn't known whether the defect can turn negative.", "At a charge of +1, it has 1 Ta at 2.35 Å and 4 Sr at 2.79 to 3.05 Å, where N had 1 Ta at 1.93 Å and 4 Sr at 2.55 to 2.99 Å. At a charge of 0 the defect has the localised electron. 47% of its orbital is on one Ta, with 6% on one N and 6% on one S nearby. The Ta's 3 bonds to N, of 1.87 to 1.93 Å, lengthen by between 0.00 and 0.08 Å, and its bond to S, of 2.35 Å, lengthens by 0.07 Å.", "The following capture's numbers are only for information, and aren't settled, since the energy of one of its two charges isn't. At a charge of 0 the defect can capture a hole from the valence-band top, which frees 2.46 eV. The atoms then move, by 19.2 amu^½ Å in mass-weighted distance, and give 0.17 eV to phonons, so the emission peaks at 2.28 eV. Of that relaxation, 0.12 eV is the correction for the cell's size, mostly for the ions' polarisation beyond it. The motion and its forces are only those within the cell. They relax too little within the cell for the phonons' energy to be told from noise, but by a classical estimate the band is 0.22 eV wide at half its height at 300 K. As it came, that energy is 163 meV, for a Huang–Rhys factor of 1.1, which is only for information. The two states' parabolas cross 7.5 eV up, which is the classical barrier to capture without light. Any error in HSE06's gap passes into these energies.", "At a charge of −1 the extra electrons spread widely from each of the search's usual starting structures that settled in PBEsol, whose conduction band lies too low. So three distorted starting structures were relaxed again at a k-point where that band lies 0.42 eV higher. The lowest structure that kept those electrons localised was relaxed in r²SCAN at the usual k-point, and kept them there too.", "At a charge of 0 the electron is loosely trapped. In our tests such ones came out up to 1.1 eV deeper than in HSE06, so that charge's energy and levels aren't settled.", "These numbers aren't settled, and are only for information. With the Fermi level at the valence-band top, the formation energy came out at 2.20 eV at a charge of 0. A localised carrier's energy is from an orbital of the distorted cell without it, and moves with its band edge from r²SCAN to HSE06. Counted from the valence-band top, the runs put the level (+1/0) at 2.46 eV.", "N₂ is taken as no richer than at 1000 K and 1 bar, and all else is at 0 K. With the Fermi level less than 0.26 eV above the valence-band top its energy is below zero, so it would form until it had pushed the Fermi level back. The supercell's shape and volume were held, and the strain around this S reaches its images, so the formation energies may be too high or too low.", "Only the nearest neighbours are listed, so longer bonds may be left out. HSE06 often makes so wide a gap too narrow, by a few tenths of an eV or, in the widest, by over 2 eV, so levels may lie further from one edge or both than is given, and one just inside the true gap may be missed. The edges' error also passes into the formation energies of charged states, and of those with a shallow or localised carrier."]}, "run_times": {"this_property": ["Our DFT code, r²SCAN single point (12 atoms, 48 k-points): 14 s on 4 vCPUs (Intel Xeon).", "Our DFT code, HSE06 single point (12 atoms, 48 k-points): 53 s on 16 vCPUs (Intel Xeon).", "Our DFT code, r²SCAN single point with band energies (12 atoms, 90 k-points, bands at 4 k-points): 20 s on 4 vCPUs (Intel Xeon).", "Our DFT code, r²SCAN DFPT Γ-point phonons, permittivity and Born charges with their ground state (12 atoms, 72 k-points, further k-points of its own for the field's response): 28 s on 16 vCPUs (AMD EPYC).", "pydefect, finite-size charge corrections, 15 runs: 2 to 4 s each on 4 vCPUs (AMD EPYC), summing to 44 s.", "Our DFT code, r²SCAN single point, 5 runs (72 atoms, 1 k-point): from 42 s to 1.9 min (spin-polarised) on 4 vCPUs (Intel Xeon), summing to 5.4 min.", "Our DFT code, r²SCAN single point with band energies (12 atoms, 90 k-points, bands at 16 k-points): 51 s on 4 vCPUs (Intel Xeon).", "Its runs, timed or not, include those on the perfect crystal, and any on an element, but not those behind its hull of competing phases."]}}